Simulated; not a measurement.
{"formula": "C2H8Br3CdN", "space_group": "P2_1/c", "property": "orbital make-up of the electronic states", "method": {"name": "r²SCAN+rVV10, with Löwdin's projections of the states", "program": "our DFT code", "known_error": "In our tests on 61 crystals, our DFT code and VASP agreed within 0.05 eV on a centre and 1 point on a share nine times in ten, but another choice of orbitals often changes a share by 10 to 60% of itself, and typically moves a centre by 0.1 eV, or by 0.3 for an early metal's d and 0.7 for a metal's p."}, "notes": ["Our DFT code projects the states on free atoms' orbitals, made orthogonal by Löwdin's method, and our own script averages over energy, so counts and shares are approximate.", "A shell's centre is the mean energy of the middle 80% of its filled states, over all its element's atoms, and its marks are the means around their 10% and 90% points. Its count includes its share of the bonds, so a formally empty shell has one too.", "In our tests against measurement (in arXiv:1505.05245 and arXiv:2007.11150), r²SCAN put the d states of Zn and Cd 1.6 to 3.2 eV too high.", "Energies are from the valence-band top, and states are counted down to −12 eV, or −17 for Cd 4d. A shell may have gaps between its marks, so its centre is a mean and needn't be a level. Weight in a distant band can pull a mark far out, and the centre too.", "The shares of the highest filled and the lowest empty state are means over any states that are degenerate with them. Those within 0.3 eV can differ, since a flatter band nearby can outweigh that state.", "These states are calculated without spin–orbit coupling, which would split Br 4p.", "The remaining notes are on the crystal's structure and ground state.", "The gap in r²SCAN+rVV10 is typically 20 to 30% too narrow, by our tests."], "caution": "Some of these results are doubtful; see the notes after them.", "structure": {"cell": {"a": 8.781, "b": 13.456, "c": 6.969, "beta": 97.89}, "sites": [["N", "4e", 0.2169, 0.0587, 0.1856], ["H", "4e", 0.1164, 0.0752, 0.0975], ["H", "4e", 0.1714, 0.1547, 0.4078], ["H", "4e", 0.1049, 0.0304, 0.4272], ["H", "4e", 0.2382, 0.5156, 0.6679], ["H", "4e", 0.3054, 0.057, 0.4806], ["H", "4e", 0.3198, 0.1962, 0.1414], ["H", "4e", 0.3517, 0.1016, 0.9713], ["H", "4e", 0.4506, 0.0974, 0.2131], ["Cd", "4e", 0.2127, 0.7442, 0.0268], ["C", "4e", 0.1983, 0.0766, 0.3912], ["C", "4e", 0.3442, 0.1178, 0.1226], ["Br", "4e", 0.0092, 0.1679, 0.7749], ["Br", "4e", 0.2104, 0.5919, 0.288], ["Br", "4e", 0.4192, 0.657, 0.8137]], "relaxed_in": "r²SCAN+rVV10", "starting_structure": "a calculated one from the Materials Project"}, "values": {"filled_shells": {"N 2p": {"electrons_per_atom": 3.5, "centre_eV": -7.45, "lower_mark_eV": -10.6, "upper_mark_eV": -4.0}, "H 1s": {"electrons_per_atom": 0.6, "centre_eV": -5.52, "lower_mark_eV": -10.8, "upper_mark_eV": -3.8}, "Cd 4d": {"electrons_per_atom": 10.0, "centre_eV": -6.96, "lower_mark_eV": -7.1, "upper_mark_eV": -6.8}, "C 2p": {"electrons_per_atom": 3.1, "centre_eV": -4.78, "lower_mark_eV": -7.6, "upper_mark_eV": -3.7}, "Br 4p": {"electrons_per_atom": 5.7, "centre_eV": -1.04, "lower_mark_eV": -2.7, "upper_mark_eV": -0.3}}, "shares_within_0.3_eV_of_the_valence_band_top_percent": {"Br 4p": 96, "Cd 4d": 3, "C 2p": 1, "the rest": 1}, "shares_within_0.3_eV_of_the_conduction_band_bottom_percent": {"Br 4p": 24, "H 1s": 5, "C 2p": 1, "N 2p": 1, "the rest": 69}, "shares_of_the_highest_filled_state_percent": {"Br 4p": 95, "Cd 4d": 4}, "shares_of_the_lowest_empty_state_percent": {"Br 4p": 21, "H 1s": 10, "C 2p": 1, "N 2p": 1, "the rest": 68}}, "ground_state": {"method": "r²SCAN+rVV10", "program": "our DFT code", "energy_above_hull_meV_per_atom": 58, "magnetic_order": "none"}, "notes_on_the_results": {"notes": ["What a shell has below the lowest energy that is counted, as in the 2s bands of N, O and F, is left out, so its count can be short. That limit may run through a band here, so the marks and centres of N 2p and H 1s may depend on it.", "The rest of the states lies in shells that aren't named, such as most elements' outer s, or in no orbital, as between the atoms. At the conduction-band bottom it is so large that the named shells are a poor description. Most metals' empty p shells aren't projected on, so their neighbours' counts and shares take in part of that weight."]}, "run_times": {"this_property": ["Our DFT code, r²SCAN+rVV10 single point with density of states (60 atoms, 36 k-points, 280-point k-mesh for the density of states): 1.9 min on 16 vCPUs (AMD EPYC)."]}}